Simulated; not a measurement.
{"formula": "KCa2ReN4", "space_group": "Pmn2_1", "property": "Bader charges", "method": {"name": "r²SCAN, with Bader's analysis of the density", "program": "our DFT code", "known_error": "In our tests on over 100 crystals, our DFT code's and VASP's mean charges of an element differed by 0.01 e in the median, and by about 0.3 e at most, in perchlorates, where our DFT code's match a calculation with all the electrons."}, "notes": ["A Bader charge is not an oxidation state: in a salt it's usually smaller, and in an alloy it also counts how the atoms share the space.", "Our own script averages the atoms' charges, and gives any maximum of the density on a bond between two like atoms of a non-metal or metalloid to those atoms.", "The values leave out spin–orbit coupling.", "The remaining notes are on the crystal's structure and ground state.", "The gap in r²SCAN is typically 20 to 30% too narrow, by our tests."], "structure": {"cell": {"a": 8.341, "b": 5.901, "c": 5.7}, "sites": [["K", "2a", 0, 0.2081, 0], ["Ca", "4b", 0.2475, 0.3015, 0.486], ["Re", "2a", 0, 0.803, 0.4642], ["N", "2a", 0, 0.1074, 0.5123], ["N", "2a", 0, 0.7581, 0.1501], ["N", "4b", 0.1825, 0.6783, 0.5838]], "relaxed_in": "r²SCAN", "starting_structure": "a calculated one from the Alexandria database"}, "values": {"mean_charges_e": {"K": 0.79, "Ca": 1.52, "Re": 2.26, "N": -1.52}, "mean_basin_volumes_Å3": {"K": 19.7, "Ca": 13.9, "Re": 13.5, "N": 19.8}}, "ground_state": {"method": "r²SCAN", "program": "our DFT code", "energy_above_hull_meV_per_atom": 0, "magnetic_order": "none"}, "run_times": {"this_property": ["Our DFT code, r²SCAN single point with Bader charges (16 atoms, 150 k-points): 57 s on 4 vCPUs (Intel Xeon)."]}}